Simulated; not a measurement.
{"formula": "BiSbO4", "space_group": "C2/c", "property": "refractive index and optical absorption", "method": {"name": "r²SCAN by independent particles, moved to HSE06's gap, without excitons, local fields, phonons or spin–orbit coupling", "program": "dft", "known_error": "In our tests on 54 crystals with direct gaps over 1.2 eV, it missed the refractive index measured below the gap by 3% on average, while Abbe numbers were about a quarter too high, and absorption near the edge was often only half the measured."}, "notes": ["If p, d or f levels of Bi and Sb form a band edge, spin–orbit coupling mixes them, which can brighten a weak or forbidden transition, though not one that parity forbids, and can shrink the spread between polarisations.", "The onsets share the error of HSE06's gap. In our tests on 56 compounds of Tl, Pb or Bi, HSE06 without spin–orbit coupling missed the measured gap by 0.5 eV on average, and was usually too wide.", "Coordinates of k are in the reciprocal axes of the conventional cell.", "The remaining notes are on the crystal's structure and ground state.", "With spin–orbit coupling a gap in r²SCAN is usually too narrow, so it needn't be nearer the real one than the gap without."], "caution": "Some of these results are doubtful; see the notes after them.", "values": {"refractive_index_at_long_wavelengths": 2.14, "electronic_permittivity": 4.57, "refractive_index_at_589_nm": 2.19, "refractive_index_at_589_nm_by_polarisation": {"along b": 2.16, "at 43° from c": 2.17, "at 28° from a": 2.24}, "birefringence_at_long_wavelengths": 0.07, "birefringence_at_589_nm": 0.076, "abbe_number": 29, "onset_of_direct_absorption_at_1_per_μm_eV": 4.73, "onset_above_band_gap_eV": 0.43, "onset_of_direct_absorption_at_10_per_μm_eV": 5.09, "direct_absorption_at_589_nm_per_μm": 0, "efficiency_of_an_ideal_solar_cell_0.5_μm_thick_by_direct_absorption_percent": 0.0}, "structure": {"cell": {"a": 12.055, "b": 4.917, "c": 5.508, "beta": 104.95}, "sites": [["Bi", "4e", 0, 0.2379, 0.25], ["Sb", "4c", 0.25, 0.25, 0], ["O", "8f", 0.0963, 0.0921, 0.9614], ["O", "8f", 0.1879, 0.46, 0.6829]], "relaxed_in": "r²SCAN", "starting_structure": "a measured one from the Crystallography Open Database"}, "ground_state": {"method": "r²SCAN", "program": "dft", "energy_above_hull_meV_per_atom": 0, "magnetic_order": "none"}, "notes_on_the_results": {"notes": ["Every transition is moved up by 1.01 eV, which makes the least direct gap 4.42 eV, as in HSE06. The band gap in HSE06 is 4.30 eV, and without phonons nothing is absorbed between the two.", "The transition across r²SCAN's least direct gap, at a point near k = (0.57, 0, 0.03), is weak: its Kane energy 2|p|²/m is 0.21 eV, as a mean over polarisations. The first transition at that point whose mean Kane energy is 1 eV or more lies 0.46 eV higher.", "Direct absorption that is under 1 per μm, but can still matter in a thick piece, begins at the least direct gap of 4.42 eV.", "Some polarisation reaches 1 per μm at 4.46 eV, and at 4.84 eV all of them do, a spread of 0.39 eV.", "Up to 11 eV, the mean ε₂, smoothed, has peaks of 5.2 at 5.9 eV and 6.7 at 7.4 eV.", "Spin–orbit coupling, which is left out, narrows the least direct gap by 0.22 eV, and may move the onsets by as much.", "The remaining notes are on the crystal's structure and ground state.", "Without spin–orbit coupling, a wide gap in r²SCAN of an oxide of Bi is typically within about 10% of the measured edge of absorption."]}, "run_times": {"this_property": ["HSE06 single point with band energies (12 atoms, 48 k-points, bands at 1 k-point): 28 s on 16 vCPUs (AMD EPYC).", "r²SCAN single point with independent-particle optics, 2 runs (12 atoms, 120 k-points): 8 s (1 k-point for the optics, 19 empty bands) and 1.9 min (36 empty bands) on 4 vCPUs (AMD EPYC).", "Together these used 15 vCPU-minutes."]}}